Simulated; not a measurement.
{"formula": "ZnTiMo(PO4)3", "space_group": "R3c", "property": "electric field gradients and quadrupole couplings", "method": {"name": "r²SCAN+U (U = 1.4 eV on Ti and 2.7 eV on Mo)", "program": "dft", "known_error": "In our tests on 74 crystals, none a known magnet or with a U, 83 quadrupole couplings lay typically 10% from the measured ones, but small ones can be far off, and in four salts with nearly degenerate d orbitals Fe's Mössbauer splittings were mostly 1.6 to 3 times too large."}, "notes": ["The gradients are for atoms at rest. Vzz is the tensor's principal value of largest size. A coupling is the size of eQVzz/h, for the isotope's tabulated quadrupole moment Q (Stone, IAEA, INDC(NDS)-0833, 2021). A site's number counts its element's sites in the structure's order.", "The gradients are those of the magnetic state, whose order, uneven filling of the orbitals or slight distortion can give a site a gradient or an asymmetry that the structure's symmetry forbids. Where it makes a site's atoms differ, the largest is given. An NQR line leaves out the hyperfine field of that order, which would split it.", "The remaining notes are on the crystal's structure and ground state.", "The gap in r²SCAN+U may be too narrow, but a U on Mo or W can also open a gap in a crystal that is really a metal.", "r²SCAN+U can choose the wrong magnetic order, or give one to a crystal that really has none."], "caution": "Some of these results are doubtful; see the notes after them.", "values": {"sites": {"Zn": {"Vzz_1e21_V_per_m2": -1.97, "asymmetry": 0.0, "Vzz_axis": "along c", "isotope": "67Zn", "quadrupole_coupling_size_MHz": 5.8, "highest_NQR_line_MHz": 1.74}, "Ti": {"Vzz_1e21_V_per_m2": 0.184, "asymmetry": 0.0, "isotope": "49Ti", "quadrupole_coupling_size_MHz": 1.1, "highest_NQR_line_MHz": 0.236}, "Mo": {"Vzz_1e21_V_per_m2": 2.32, "asymmetry": 0.0, "isotope": "95Mo", "quadrupole_coupling_size_MHz": 1.24, "highest_NQR_line_MHz": 0.371}, "P": {"Vzz_1e21_V_per_m2": 2.13, "asymmetry": 0.99}, "O1": {"Vzz_1e21_V_per_m2": 10.2, "asymmetry": 0.06, "isotope": "17O", "quadrupole_coupling_size_MHz": 6.33, "highest_NQR_line_MHz": 1.9}, "O2": {"Vzz_1e21_V_per_m2": 10.3, "asymmetry": 0.62, "isotope": "17O", "quadrupole_coupling_size_MHz": 6.4, "highest_NQR_line_MHz": 1.8}, "O3": {"Vzz_1e21_V_per_m2": 9.84, "asymmetry": 0.22, "isotope": "17O", "quadrupole_coupling_size_MHz": 6.09, "highest_NQR_line_MHz": 1.81}, "O4": {"Vzz_1e21_V_per_m2": 9.31, "asymmetry": 0.85, "isotope": "17O", "quadrupole_coupling_size_MHz": 5.76, "highest_NQR_line_MHz": 1.56}}}, "structure": {"cell": {"a": 8.67, "c": 20.753}, "sites": [["Zn", "6a", 0, 0, -0.0011], ["Ti", "6a", 0, 0, 0.1447], ["Mo", "6a", 0, 0, 0.3578], ["P", "18b", 0.0085, 0.3012, 0.2495], ["O", "18b", 0.002, 0.1902, 0.1896], ["O", "18b", 0.0097, 0.1871, 0.9245], ["O", "18b", 0.0232, 0.2153, 0.3097], ["O", "18b", 0.1748, 0.4885, 0.2401]], "relaxed_in": "r²SCAN+U (U = 1.4 eV on Ti and 2.7 eV on Mo)", "starting_structure": "a calculated one from the Alexandria database"}, "ground_state": {"method": "r²SCAN+U", "program": "dft", "energy_above_hull_meV_per_atom": 40, "magnetic_order": "antiferromagnetic", "kind_of_order_is_decided_in_this_method": false}, "notes_on_the_results": {"notes": ["Where the asymmetry is near 1, Vzz's sign and axis say little.", "The remaining notes are on the crystal's structure and ground state.", "The magnetic order is undecided, since the lowest states are too close to rank with confidence.", "The gap depends on the order: in r²SCAN+U and on the same k-points, another state, with a net moment of 3.0 μB per formula unit, has a gap that is 0.17 eV narrower."]}, "run_times": {"this_property": ["r²SCAN+U single point with electric field gradients (36 atoms, 108 k-points, spin-polarised): 63 s on 16 vCPUs (AMD EPYC)."]}}